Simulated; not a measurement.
{"formula": "Sr3Sc(BO3)3", "space_group": "R-3", "property": "elastic stiffness", "method": {"name": "r²SCAN, from the stresses under strains of about 1% with the atoms relaxed, at 0 K", "program": "dft", "known_error": "In our tests of r²SCAN on semiconductors and insulators without moments, the bulk modulus was typically 6% from the measured one (167 crystals), and the shear modulus 4%, mostly too high (57)."}, "notes": ["The constants are the independent ones, in Voigt's notation, with x along a and y in the plane of a and b.", "The first three moduli are a polycrystal's, as Hill's means of Reuss's and Voigt's bounds, and they give the sound speeds and the Debye temperature. The hydrostatic bulk modulus is a single crystal's, in the limit of zero pressure. The minimum conductivity is Cahill's estimate of what vibrations alone would carry in the same solid fully disordered, at high temperature, and isn't the crystal's.", "An elastically stable crystal can still have unstable vibrations.", "The remaining notes are on the crystal's structure and ground state.", "The gap in r²SCAN is typically 20 to 30% too narrow, by our tests."], "values": {"bulk_modulus_GPa": 88.0, "shear_modulus_GPa": 48.4, "young_modulus_GPa": 123, "poisson_ratio": 0.27, "elastically_stable": true, "elastic_constants_GPa": {"C11": 140, "C12": 51.1, "C13": 55.8, "C33": 197, "C44": 50.5, "C14": -1.4, "C15": 11.7}, "density_g_per_cm3": 4.13, "hydrostatic_bulk_modulus_GPa": 86.9, "bulk_modulus_bounds_GPa": [86.9, 89.2], "shear_modulus_bounds_GPa": [46.7, 50.1], "universal_anisotropy_index": 0.39, "bulk_over_shear_modulus": 1.82, "young_moduli_along_x_y_z_GPa": [110, 110, 164], "linear_compressibilities_along_x_y_z_per_TPa": [4.49, 4.49, 2.54], "longitudinal_sound_speed_km_per_s": 6.08, "transverse_sound_speed_km_per_s": 3.42, "mean_sound_speed_km_per_s": 3.81, "debye_temperature_K": 493, "minimum_lattice_thermal_conductivity_W_per_m_K": 1.4}, "structure": {"cell": {"a": 12.119, "c": 9.193}, "sites": [["Sr", "18f", 0.0404, 0.4709, 0.3088], ["Sc", "3a", 0, 0, 0], ["Sc", "3b", 0, 0, 0.5], ["B", "18f", 0.0569, 0.1931, 0.2333], ["O", "18f", 0.006, 0.2646, 0.1857], ["O", "18f", 0.0338, 0.8788, 0.1394], ["O", "18f", 0.0526, 0.1645, 0.3799]], "relaxed_in": "r²SCAN", "starting_structure": "a measured one from the Crystallography Open Database"}, "ground_state": {"method": "r²SCAN", "program": "dft", "energy_above_hull_meV_per_atom": 0, "magnetic_order": "none"}, "run_times": {"this_property": ["r²SCAN relaxation in a fixed cell for the elastic constants, 5 runs (32 atoms, 4×4×4 k-mesh): from 13 s (2 steps) to 99 s (5 steps) on 16 vCPUs, summing to 4.0 min."]}}